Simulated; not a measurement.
{"material": "amorphous SiO₂/largely crystalline HfO₂ with an oxide layer of 50% Mo and 50% Yb", "family": "dipole layers between amorphous silica and largely crystalline hafnia", "design": {"dopant": "Yb", "codopant": "Mo", "share": 50}, "added_cations_1e14_per_cm2": {"Mo": 3.63, "Yb": 3.63}, "method": "Learned potentials made this structure. NEP89 quenched the two films, and PET-MAD relaxed them, and then, with every mass set to 25 u, melted the middle of the stack at 5000 K, held it at 3200 K for 4.5 ps, cooled it to 1400 K in 9 ps and then to 100 K, and relaxed it. r²SCAN in VASP at 420 eV (PAW, Γ point, dipole correction) then relaxed it for up to 12 steps, towards 0.12 eV/Å. Atoms tagged 0 stayed where the potentials put them, and those tagged 2 moved as one body. A threshold shift is the vacuum step of a blank, which is the same stack with a layer of HfO₂, less this stack's. The learned potential is poor for open 4f shells, so it melted Lu in place of Yb, and only the DFT relaxation tells the two apart. There Yb is trivalent, with its 4f electrons held in the core, so their levels are left out of the gap. Our DFT code has no PAW file of Eu, Gd or Yb with 4f in the core, so VASP calculated these cells. The undoped ones are our DFT code's.", "check_against_measurements": "This method missed its check: for six elements, differences between mean shifts were 0.32 V off, where 0.25 was allowed and predicting no change gives 0.44. That supports a large change's direction, and not its size. The other quantities are unchecked. No measured shift was compared for Mo. No measured shift was compared for Yb.", "limits": "There is no silicon channel, gate metal or fixed charge, and the layer was put at the interface by hand. The potentials have no explicit long-range electrostatics. PET-MAD's energies favour large dipoles more than r²SCAN's do, so it probably exaggerates differences between layers. The slab's free faces can set its gap. The melt's height is fixed by an assumed volume for each oxide, which the added thickness mostly repeats.", "note": "This is one small glass. Its step scatters from glass to glass by 0.6 to 1.2 V, depending on the layer, so only the mean of many is a prediction. A state's shares are of its weight inside VASP's PAW spheres, and another division would give other shares.", "zero_of_the_shifts": "The blank only adds HfO₂ to HfO₂, which should shift nothing, yet its vacuum step lies 0.26 ± 0.05 V from that of the stack with no layer, for an unknown cause. So the zero of these shifts is unsure by about that much, and those from the blank were mostly more negative than the measured ones. This layer's mean shift is negative from the blank and positive from the stack with no layer, so the calculation doesn't show which way it moves a threshold.", "threshold_shift_of_all_cells_V": {"mean": -0.118, "standard_error": 0.078, "cells": 128, "mean_from_the_stack_with_no_layer": 0.147}, "r2SCAN": {"vacuum_step_hafnia_less_silica_eV": -0.79, "slab_gap_eV": 2.459, "highest_filled_state_shares": {"O": 0.9, "Si": 0.0, "Hf": 0.1, "Yb": 0.0, "Mo": 0.0}, "lowest_empty_state_shares": {"O": 0.26, "Si": 0.0, "Hf": 0.06, "Yb": 0.0, "Mo": 0.68}, "threshold_shift_V": -0.3, "largest_force_left_eV_per_angstrom": 0.487, "dopants": {"Mo": {"effective_coordination_number": 4.17, "oxygen_bond_angstrom": 1.808, "share_of_its_oxygens_on_Si": 0.0, "share_of_its_oxygens_on_Hf": 0.61}, "Yb": {"effective_coordination_number": 5.15, "oxygen_bond_angstrom": 2.191, "share_of_its_oxygens_on_Si": 0.16, "share_of_its_oxygens_on_Hf": 0.53}}, "Si_O_Si_bridges": 47, "oxygens_on_one_Si": 2, "O_O_bonds": 0}, "structure_from_the_learned_potentials": {"cell_angstrom": [10.5, 10.5, 30.0], "elements": "O O O Si O O Si Si O O O O O O Si O O Si Si O O O Si O O Si Si Si Si O O O Si Si O O O O O O O O O Si O Si O O O O O O Si Si Si O Si O Si O Si O O Si O Si Si O O O O O O O Hf Hf O O O Hf O O O Hf O Hf Hf O O O O Hf O Hf O O Hf O Hf O Hf O O Hf O Hf O O O O O O Hf O O O O Hf Hf Hf O O O O O Hf O Hf O O O Hf Hf Hf O O Hf O Hf O O O O O O O O Yb O O O Yb O O O O O Mo O O Yb Mo O Mo O Mo O Yb O O", "tags": "01010100010011000111100111110000001010000111001100110011100000001111001121211112211112222111111121111222212212222111221122211112121121122122112111111111111111111111111111", "positions_angstrom": [[1.491, 1.993, 8.773], [2.206, 4.27, 10.246], [9.067, 2.102, 5.267], [4.767, 9.138, 11.433], [9.126, 8.83, 7.425], [2.481, 6.188, 12.076], [10.117, 4.784, 8.149], [3.852, 3.66, 6.436], [1.049, 8.034, 7.492], [5.033, 8.058, 10.275], [8.272, 7.332, 5.424], [5.706, 0.946, 7.994], [7.438, 2.172, 9.667], [0.351, 10.114, 9.026], [5.2, 6.271, 7.051], [8.322, 10.027, 5.23], [3.523, 3.583, 7.996], [0.737, 0.97, 9.798], [2.084, 4.627, 11.841], [0.492, 4.438, 12.165], [8.73, 8.931, 11.723], [2.605, 4.09, 5.524], [10.39, 8.672, 8.427], [1.773, 0.703, 11.055], [9.246, 6.313, 11.705], [8.468, 2.149, 10.926], [7.533, 9.976, 11.409], [9.675, 4.79, 11.312], [1.323, 4.971, 5.898], [8.034, 4.657, 5.621], [4.728, 7.453, 6.045], [4.507, 6.543, 8.498], [7.152, 0.854, 8.745], [3.943, 8.838, 6.341], [2.484, 7.773, 9.983], [4.949, 4.838, 6.346], [10.005, 4.745, 9.727], [9.481, 3.463, 7.445], [6.614, 1.457, 5.548], [8.233, 0.871, 7.526], [0.058, 4.29, 5.159], [7.311, 10.094, 9.777], [10.148, 10.335, 16.682], [3.876, 7.861, 9.144], [1.112, 4.947, 7.526], [1.286, 8.006, 5.879], [9.933, 1.687, 10.41], [3.737, 2.304, 10.228], [4.82, 10.1, 5.914], [6.773, 6.34, 7.312], [8.566, 3.626, 11.599], [9.983, 7.754, 9.682], [9.26, 3.594, 5.828], [5.319, 1.043, 6.404], [2.693, 3.069, 9.261], [4.718, 3.167, 16.637], [3.402, 1.07, 11.189], [9.29, 6.03, 7.509], [9.034, 8.709, 5.8], [0.013, 8.662, 5.151], [8.076, 6.075, 6.428], [2.578, 8.879, 5.49], [1.52, 6.485, 5.401], [8.101, 0.973, 5.903], [6.177, 9.455, 12.161], [2.279, 7.694, 11.596], [9.789, 7.793, 11.285], [0.754, 8.164, 11.95], [3.565, 8.89, 7.92], [4.25, 2.17, 6.008], [4.279, 10.386, 10.539], [7.934, 0.972, 11.931], [6.723, 5.329, 24.143], [0.088, 6.944, 20.832], [4.011, 5.566, 24.243], [3.532, 9.819, 20.148], [5.489, 10.347, 20.108], [3.122, 9.408, 22.122], [9.553, 9.24, 20.417], [4.127, 1.663, 24.282], [8.034, 0.214, 24.285], [10.041, 3.162, 19.036], [6.912, 2.77, 18.515], [1.62, 9.388, 17.214], [5.608, 4.118, 20.629], [6.792, 7.256, 23.456], [1.228, 3.522, 22.674], [5.089, 7.279, 24.676], [10.308, 3.446, 24.262], [6.404, 7.058, 20.727], [2.63, 6.544, 21.36], [5.075, 3.722, 18.713], [10.116, 0.824, 19.342], [3.595, 1.315, 16.954], [7.952, 1.252, 21.705], [0.052, 1.044, 14.052], [9.385, 9.036, 24.078], [8.596, 6.039, 19.28], [1.394, 2.084, 19.412], [0.703, 7.817, 15.704], [8.393, 2.16, 19.813], [7.851, 8.014, 24.849], [8.138, 6.139, 22.312], [9.001, 5.066, 23.836], [5.518, 1.913, 22.849], [10.019, 4.841, 20.189], [2.541, 2.073, 23.2], [4.721, 5.353, 22.428], [3.814, 5.353, 18.932], [2.156, 4.979, 23.68], [2.805, 10.455, 24.442], [8.31, 8.97, 22.367], [6.212, 3.835, 22.694], [5.6, 0.704, 16.796], [6.674, 3.908, 14.77], [7.883, 0.375, 18.35], [10.084, 6.726, 24.322], [4.0, 8.893, 23.912], [1.793, 7.138, 19.628], [7.609, 6.72, 17.601], [4.458, 3.613, 24.757], [5.318, 10.474, 24.402], [7.846, 3.253, 23.741], [0.131, 1.77, 22.157], [1.675, 9.114, 19.367], [4.649, 6.185, 20.616], [4.527, 5.83, 15.312], [9.212, 1.758, 23.619], [10.207, 8.297, 17.98], [0.033, 0.308, 24.23], [1.426, 3.779, 20.669], [6.016, 9.845, 18.227], [6.654, 0.073, 22.776], [8.375, 7.504, 20.724], [1.536, 5.113, 15.824], [2.704, 7.306, 24.138], [1.514, 0.177, 22.709], [3.71, 1.106, 12.741], [1.12, 6.784, 22.931], [5.625, 8.727, 22.509], [5.967, 8.07, 17.262], [10.385, 5.039, 22.312], [0.662, 8.752, 23.045], [0.766, 5.705, 18.561], [2.164, 0.816, 20.747], [1.696, 0.937, 17.749], [9.18, 2.569, 16.23], [2.178, 0.561, 13.978], [7.345, 6.678, 15.467], [3.45, 2.436, 18.78], [3.95, 7.834, 19.585], [3.2, 4.031, 14.953], [7.758, 8.482, 18.857], [6.139, 5.432, 17.798], [2.286, 7.378, 17.501], [2.916, 3.832, 12.935], [7.83, 0.649, 15.093], [9.485, 1.026, 15.469], [3.824, 9.974, 18.068], [2.633, 2.08, 15.338], [4.35, 6.77, 17.355], [6.231, 5.622, 14.575], [8.429, 3.773, 20.944], [0.617, 6.354, 16.69], [2.718, 10.005, 15.69], [9.382, 9.73, 18.757], [9.39, 5.936, 16.695], [6.836, 2.38, 16.352], [6.206, 6.022, 12.938], [3.435, 8.645, 12.319]]}, "structure_after_r2SCAN": {"cell_angstrom": [10.5, 10.5, 30.0], "elements": "O O O Si O O Si Si O O O O O O Si O O Si Si O O O Si O O Si Si Si Si O O O Si Si O O O O O O O O O Si O Si O O O O O O Si Si Si O Si O Si O Si O O Si O Si Si O O O O O O O Hf Hf O O O Hf O O O Hf O Hf Hf O O O O Hf O Hf O O Hf O Hf O Hf O O Hf O Hf O O O O O O Hf O O O O Hf Hf Hf O O O O O Hf O Hf O O O Hf Hf Hf O O Hf O Hf O O O O O O O O Yb O O O Yb O O O O O Mo O O Yb Mo O Mo O Mo O Yb O O", "tags": "01010100010011000111100111110000001010000111001100110011100000001111001121211112211112222111111121111222212212222111221122211112121121122122112111111111111111111111111111", "positions_angstrom": [[1.491, 1.993, 8.773], [2.108, 4.326, 10.128], [9.067, 2.102, 5.267], [4.747, 9.178, 11.446], [9.126, 8.83, 7.425], [2.526, 6.088, 12.049], [10.117, 4.784, 8.149], [3.852, 3.66, 6.436], [1.049, 8.034, 7.492], [4.988, 8.128, 10.26], [8.272, 7.332, 5.424], [5.706, 0.946, 7.994], [7.417, 2.174, 9.666], [0.327, 10.125, 9.006], [5.2, 6.271, 7.051], [8.322, 10.027, 5.23], [3.523, 3.583, 7.996], [0.704, 0.977, 9.78], [2.028, 4.558, 11.752], [0.442, 4.495, 12.122], [8.737, 8.944, 11.722], [2.605, 4.09, 5.524], [10.39, 8.672, 8.427], [1.721, 0.645, 11.047], [9.189, 6.338, 11.709], [8.437, 2.161, 10.932], [7.524, 9.979, 11.423], [9.604, 4.813, 11.303], [1.323, 4.971, 5.898], [8.034, 4.657, 5.621], [4.728, 7.453, 6.045], [4.507, 6.543, 8.498], [7.152, 0.854, 8.745], [3.943, 8.838, 6.341], [2.466, 7.713, 9.966], [4.949, 4.838, 6.346], [9.926, 4.758, 9.719], [9.481, 3.463, 7.445], [6.614, 1.457, 5.548], [8.233, 0.871, 7.526], [0.058, 4.29, 5.159], [7.303, 10.1, 9.789], [9.66, 9.067, 16.348], [3.855, 7.849, 9.131], [1.112, 4.947, 7.526], [1.286, 8.006, 5.879], [9.904, 1.696, 10.404], [3.644, 2.337, 10.304], [4.82, 10.1, 5.914], [6.773, 6.34, 7.312], [8.528, 3.631, 11.612], [10.017, 7.769, 9.704], [9.26, 3.594, 5.828], [5.319, 1.043, 6.404], [2.669, 3.085, 9.251], [4.291, 1.926, 16.19], [3.318, 1.131, 11.307], [9.29, 6.03, 7.509], [9.034, 8.709, 5.8], [0.013, 8.662, 5.151], [8.076, 6.075, 6.428], [2.578, 8.879, 5.49], [1.52, 6.485, 5.401], [8.101, 0.973, 5.903], [6.168, 9.434, 12.169], [2.281, 7.575, 11.569], [9.78, 7.792, 11.301], [0.778, 8.125, 11.984], [3.565, 8.89, 7.92], [4.25, 2.17, 6.008], [4.279, 10.492, 10.66], [7.91, 0.978, 11.942], [5.972, 3.981, 23.634], [-0.617, 5.642, 20.387], [3.26, 4.218, 23.734], [2.93, 8.625, 19.718], [4.923, 9.075, 19.757], [2.367, 8.088, 21.614], [9.02, 7.929, 20.089], [3.377, 0.315, 23.773], [7.284, -1.134, 23.776], [9.507, 1.867, 18.517], [6.455, 1.5, 18.02], [1.145, 8.188, 16.699], [5.077, 2.758, 20.193], [6.042, 5.908, 22.948], [0.478, 2.174, 22.165], [4.338, 5.931, 24.167], [9.558, 2.098, 23.753], [5.728, 5.76, 20.183], [1.887, 5.302, 20.869], [4.673, 2.514, 18.265], [9.631, -0.442, 18.994], [3.12, 0.118, 16.58], [7.26, -0.068, 21.251], [-0.324, -0.08, 13.759], [8.634, 7.688, 23.569], [8.017, 4.745, 18.805], [0.874, 0.856, 18.922], [0.247, 6.681, 15.317], [7.881, 0.837, 19.362], [7.101, 6.666, 24.34], [7.387, 4.791, 21.803], [8.25, 3.718, 23.328], [4.767, 0.565, 22.34], [9.431, 3.529, 19.67], [1.791, 0.725, 22.692], [3.97, 4.005, 21.919], [3.424, 4.124, 18.458], [1.406, 3.631, 23.171], [2.055, 9.107, 23.933], [7.559, 7.622, 21.859], [5.462, 2.487, 22.186], [5.141, -0.517, 16.423], [6.2, 2.798, 14.331], [7.407, -0.93, 18.052], [9.333, 5.378, 23.814], [3.25, 7.545, 23.403], [1.049, 6.032, 19.182], [7.124, 5.481, 17.134], [3.707, 2.265, 24.248], [4.568, 9.126, 23.894], [7.095, 1.905, 23.232], [-0.594, 0.424, 21.657], [1.039, 8.019, 18.86], [3.924, 4.993, 20.187], [4.089, 4.721, 14.963], [8.462, 0.41, 23.11], [9.717, 6.946, 17.634], [-0.718, -1.04, 23.721], [0.812, 2.5, 20.204], [5.525, 8.631, 17.861], [5.904, -1.275, 22.268], [7.719, 6.188, 20.264], [1.177, 3.957, 15.416], [1.953, 5.958, 23.629], [0.764, -1.171, 22.2], [3.467, 0.994, 12.897], [0.37, 5.436, 22.422], [4.875, 7.379, 22.0], [5.46, 6.856, 16.918], [9.668, 3.709, 21.814], [-0.088, 7.404, 22.536], [0.254, 4.49, 18.106], [1.593, -0.393, 20.286], [1.221, -0.295, 17.311], [8.675, 1.36, 15.878], [1.817, -0.379, 13.572], [6.885, 5.627, 15.013], [2.967, 1.26, 18.319], [3.216, 6.628, 19.214], [2.907, 2.815, 14.606], [7.283, 7.211, 18.445], [5.689, 4.165, 17.22], [1.765, 6.2, 17.116], [2.793, 3.516, 12.655], [7.431, -0.599, 14.69], [9.065, -0.177, 15.149], [3.34, 8.751, 17.673], [2.016, 1.006, 15.119], [3.829, 5.599, 16.962], [5.767, 4.529, 14.167], [7.911, 2.456, 20.429], [0.158, 5.148, 16.256], [2.27, 8.89, 15.234], [8.962, 8.43, 18.436], [8.926, 4.737, 16.18], [6.344, 1.163, 15.857], [5.663, 4.994, 12.538], [3.379, 8.619, 12.293]]}, "run_times": ["melt and quench of 2 cells with the learned potential PET-MAD, 64 runs (170 atoms): 2,215 to 4,688 s each on 4 vCPUs (AMD EPYC, Intel Xeon).", "r²SCAN relaxation in VASP, 128 runs (170 atoms): 1,305 to 7,396 s each on 16 vCPUs (AMD EPYC, Intel Xeon).", "HSE06 single point in VASP, 4 runs (170 atoms): 1,923 to 3,424 s each on 16 vCPUs (AMD EPYC, Intel Xeon)."]}